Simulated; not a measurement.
{"formula": "Cr2(SO4)3", "space_group": "R-3", "property": "relaxed structure and ground state", "method": {"name": "r²SCAN0", "program": "dft", "in_general": "The crystal is relaxed with density functional theory in a plane-wave PAW code, using r²SCAN0, a hybrid of r²SCAN with a quarter of exact exchange, with spin. DFT starts from a learned potential's guess (PET-MAD or PET-OMat) where that lies near the starting structure, and from the starting structure too where the guess goes far. A few collinear magnetic orders are tried wherever a moment survives, and the relaxation keeps the starting symmetry unless such an order lowers it. All this is at 0 K, for perfectly ordered crystals, without zero-point energy, spin–orbit coupling, a Hubbard U or long-range dispersion forces. Here r²SCAN relaxes each crystal first and searches its magnetic orders. r²SCAN0 then relaxes it again on a coarser k-mesh, and its energy is corrected to the usual mesh by the change that r²SCAN shows between the two. In HSE06, where we tested it, that leaves an error of about 2 meV per atom in an insulator, and up to 20 in a metal. Where both functionals give a crystal no moments and a gap of over 0.15 eV, and r²SCAN shows that the coarser mesh displaces its structure, that is corrected in the same way."}, "values": {"volume_Å3_per_atom": 12.3, "density_g_per_cm3": 3.11, "formation_energy_eV_per_atom": -1.836, "band_gap_eV": 6.39, "least_direct_gap_eV": 6.46, "magnetic_order": "antiferromagnetic", "net_spin_moment_μB_per_formula_unit": 0.0, "largest_atomic_spin_moment_μB": 2.46}, "structure": {"cell": {"a": 8.124, "c": 21.946}, "sites": [["Cr", "6c", 0, 0, 0.144], ["Cr", "6c", 0, 0, 0.3491], ["S", "18f", 0.0024, 0.2903, 0.7493], ["O", "18f", 0.0094, 0.8049, 0.1933], ["O", "18f", 0.0315, 0.2043, 0.0895], ["O", "18f", 0.0814, 0.2244, 0.7014], ["O", "18f", 0.0822, 0.2275, 0.4005]], "relaxed_in": "r²SCAN0", "starting_structure": "a measured one from the Crystallography Open Database", "before_relaxation": {"space_group": "R-3", "cell": {"a": 8.124, "c": 21.944}, "sites": [["Cr", "6c", 0, 0, 0.1439], ["Cr", "6c", 0, 0, 0.3492], ["S", "18f", 0.0023, 0.2908, 0.7493], ["O", "18f", 0.0073, 0.8036, 0.1927], ["O", "18f", 0.0349, 0.2049, 0.0891], ["O", "18f", 0.0824, 0.2252, 0.7009], ["O", "18f", 0.0849, 0.2271, 0.4008]]}}, "measured": ["Measured at an unlisted temperature: a = 8.124 Å and c = 21.944 Å (Zeitschrift für Kristallographie 204, 57, 1993; COD 9011500). The relaxed volume is the same. In the measured cell, the relaxed fractional coordinates put every atom within 0.03 Å of its measured place."], "notes_on_the_results": {"notes": ["Relaxed Cr₂(SO₄)₃: space group R-3, 34 atoms in the primitive cell, 12.30 Å³ per atom, 3.11 g/cm³", "Neighbours: Cr1 and Cr2 have 6 O at 1.95 to 1.97 Å [CrO₆ octahedron, angles 85 to 97°]. S has 4 O (1 at 1.45, 2 at 1.46 and 1 at 1.47 Å). O1, O2, O3 and O4 have 1 S at 1.45 to 1.47 Å and 1 Cr at 1.95 to 1.97 Å (S–O–Cr 138 to 153°).", "Formation energy: −1.836 eV per atom, from antiferromagnetic bcc Cr (space group Im-3m), orthorhombic S₈ (space group Fddd) and O₂ molecules.", "Magnetism: antiferromagnetic, with no net moment. Spins are opposed in all of the Cr1–Cr2 pairs at 4.50 Å and in all of the Cr2–Cr2 pairs at 4.74 Å. The spins form alternating (012) layers, 2.4 to 3.5 Å apart. The moments within atomic spheres, whose radii are about 0.4 of each atom's shortest bond and so grow with it, are Cr1 ±2.45, Cr2 ±2.46 μB. r²SCAN searched the magnetic orders from 19 collinear starts, and its best with opposed spins was then relaxed in r²SCAN0, as were parallel spins. In r²SCAN0 it lies 2.2 meV per Cr below them. In r²SCAN itself, the best order with opposed spins lies 3.4 meV per Cr below parallel spins.", "r²SCAN had relaxed the crystal to 12.40 Å³ per atom.", "Band gap (r²SCAN0): 6.39 eV, indirect, from the zone-boundary point k = (0.5, 0, 0.5) to the zone-boundary point k = (0, 0.5, 1). The least direct gap is 6.46 eV, at a point near k = (0, 0.28, 0.4). On this structure r²SCAN's gap is 2.95 eV, and its least direct gap is 2.99 eV. Here k is in the reciprocal axes of the conventional cell."]}, "run_times": {"this_calculation": ["The learned potential PET-OMat, first guess at the structure, which DFT may not use (34 atoms): 10 s on 4 vCPUs (AMD EPYC).", "r²SCAN single point, 19 runs (spin-polarised): from 4 s (34 atoms, 25 k-points) to 37 s (34 atoms, 100 k-points) on 16 vCPUs, summing to 4.7 min.", "r²SCAN single point, 9 runs (34 atoms, 16 k-points): from 7 s (light settings) to 11 s (spin-polarised) on 4 vCPUs (AMD EPYC), summing to 87 s.", "r²SCAN relaxation (34 atoms, 25 k-points, spin-polarised, 6 steps): 13 s on 16 vCPUs (Intel Xeon).", "r²SCAN0 single point, 2 runs (34 atoms, 16 k-points, spin-polarised): 42 to 65 s each on 16 vCPUs (AMD EPYC).", "PBEsol+U single point, 2 runs (34 atoms, 9 k-points, spin-polarised): 6 to 10 s each on 4 vCPUs (AMD EPYC).", "r²SCAN0 single point, 2 runs (34 atoms, 16 k-points, spin-polarised): 2.4 to 2.8 min each on 16 vCPUs.", "r²SCAN0 relaxation, 2 runs (34 atoms, 16 k-points, spin-polarised): 3.0 min (7 steps) and 7.5 min (6 steps) on 16 vCPUs.", "r²SCAN single point with band energies, 3 runs (34 atoms, 100 k-points, spin-polarised): from 30 s (bands at 15 k-points) to 66 s (bands at 59 k-points) on 16 vCPUs (AMD EPYC), summing to 2.4 min.", "r²SCAN0 single point with band energies (34 atoms, 16 k-points, bands at 2 k-points, spin-polarised): 99 s on 16 vCPUs (AMD EPYC).", "Together these used 7.1 vCPU-hours."]}}